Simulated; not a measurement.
{"formula": "LaYGe", "space_group": "I4/mmm", "property": "magnetic ground state among collinear orders", "method": {"name": "r²SCAN", "program": "dft", "known_error": "On metals with no moment on V to Ni or in an f shell in our tests, it told rightly whether a magnet has a net moment or is an antiferromagnet in 4 of 7, gave moments to 7 of 18 that have no magnetic order, and made weak magnets' moments several times too large. Its competing phases and elements may have used any of our builds. Put on one zero, their energies agreed within 0.13 meV per atom in nine of ten, but about one magnetic run in fifty ended in another state."}, "notes": ["The moments are spins alone, and a site's is that within a sphere whose radius is about 0.4 of its atom's shortest bond.", "The polarisation is averaged over about 0.1 eV.", "r²SCAN can give a metal moments that are too large, or that the real one lacks, and can choose the wrong order."], "caution": "Some of these results are doubtful; see the notes after them.", "values": {"magnetic_order": "ferromagnetic", "kind_of_order_is_decided_in_this_method": true, "net_moment_μB_per_formula_unit": 0.95, "magnetisation_T": 0.13, "site_moments_μB": {"La": 0.25, "Y": 0.16, "Ge": -0.05}, "spin_polarisation_at_fermi_level_percent": 44, "list_of_orders": [{"order": "parallel spins", "energy_meV_per_magnetic_atom": 0}, {"order": "spins opposed in all of the La–La pairs at 6.05 Å (no moment on Y)", "energy_meV_per_magnetic_atom": 10.7}, {"order": "no moments", "energy_meV_per_magnetic_atom": 39}]}, "structure": {"cell": {"a": 4.541, "c": 16.719}, "sites": [["La", "4e", 0, 0, 0.181], ["Y", "4c", 0, 0.5, 0], ["Ge", "4e", 0, 0, 0.3748]], "relaxed_in": "r²SCAN", "starting_structure": "a calculated one from the Alexandria database"}, "ground_state": {"method": "r²SCAN", "program": "dft", "energy_above_hull_meV_per_atom": 36}, "notes_on_the_results": {"notes": ["By their coarse meshes of k-points, the list's energies can be several meV off.", "This is the lowest state found from 11 collinear starts. The list's distances and energies, per La or Y atom, are from rougher runs with fewer k-points, on the structure relaxed from parallel spins. With the full k-points, and relaxed only where that promised a gain, the best other state lies 10.4 meV per La or Y atom higher."]}}